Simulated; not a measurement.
{"material": "amorphous Mo₅₆Ni₃₂Nb₁₂", "nominal_atomic_percent": {"Mo": 56.0, "Nb": 12.0, "Ni": 32.0}, "how_its_cells_were_made": "The learned potential PET-MAD-S 1.6 cooled 6 melts of about 100 atoms (starting temperature 2000 to 2400 K) at 15 to 150 K/ps, with its pressure corrected to DFT's, to 45% of their starting temperature, and then to 300 K in a few ps. VASP, in r²SCAN at one k-point, without spin, then relaxed each glass's atoms and volume at 0 K. So fast a quench leaves more disorder than a real glass has, and the composition may really crystallise or unmix.", "cell": "Number 2 of 6. One cell's values scatter about the glass's.", "atoms_in_the_cell": {"Mo": 56, "Nb": 12, "Ni": 32}, "structure": {"method": "A learned potential's quench, relaxed in r²SCAN by VASP.", "cubic_cell_side_angstrom": 11.313, "positions_angstrom": {"Mo": [[1.9, 6.54, 5.76], [6.06, 8.22, 11.13], [8.85, 1.48, 2.36], [4.21, 10.12, 1.49], [6.84, 10.83, 0.92], [11.19, 0.4, 10.04], [5.39, 4.18, 3.07], [1.77, 10.87, 5.8], [4.6, 7.13, 1.71], [2.26, 2.22, 10.74], [6.44, 5.42, 0.93], [8.59, 3.83, 0.18], [10.12, 9.29, 8.64], [1.78, 8.66, 1.55], [8.39, 11.19, 9.12], [9.9, 10.19, 1.89], [5.07, 3.66, 10.09], [8.95, 9.16, 10.98], [6.82, 6.14, 7.07], [7.83, 3.73, 3.32], [0.69, 4.71, 7.04], [11.2, 9.12, 6.29], [6.41, 5.98, 9.6], [5.59, 9.39, 3.48], [1.28, 9.55, 8.61], [11.05, 2.93, 11.18], [8.8, 6.46, 11.28], [3.28, 5.56, 3.71], [6.03, 0.3, 5.48], [3.91, 4.03, 1.04], [3.99, 5.47, 7.92], [10.59, 11.14, 4.32], [9.2, 8.36, 4.08], [10.5, 3.47, 2.55], [5.61, 3.02, 7.46], [6.78, 1.71, 9.8], [2.02, 6.22, 1.05], [8.9, 0.83, 0.05], [2.92, 3.17, 8.21], [3.18, 8.44, 10.74], [1.59, 3.66, 1.89], [8.96, 6.89, 8.91], [4.79, 1.26, 0.28], [7.9, 1.74, 7.19], [7.28, 8.8, 8.64], [10.41, 4.76, 9.39], [3.73, 0.03, 3.99], [7.84, 4.16, 8.66], [7.83, 10.53, 3.65], [0.41, 8.75, 3.84], [5.9, 1.13, 2.97], [8.94, 5.86, 2.48], [3.82, 1.23, 6.52], [7.63, 8.18, 1.84], [5.96, 10.95, 7.84], [8.7, 10.52, 6.35]], "Nb": [[2.61, 11.01, 10.65], [0.43, 6.13, 3.19], [3.42, 2.72, 4.09], [0.19, 7.31, 10.41], [10.8, 0.62, 7.34], [10.33, 2.4, 5.03], [6.15, 6.63, 3.8], [6.67, 8.76, 5.91], [3.13, 8.41, 4.0], [4.67, 8.13, 8.34], [0.42, 0.87, 1.41], [1.93, 4.77, 10.07]], "Ni": [[10.94, 5.3, 0.74], [4.3, 1.24, 9.12], [8.23, 6.27, 5.02], [1.66, 10.71, 2.96], [1.14, 1.66, 3.76], [5.22, 4.86, 5.6], [0.51, 2.7, 8.73], [9.46, 5.5, 6.98], [0.07, 7.01, 7.86], [1.36, 2.22, 6.26], [10.78, 6.78, 5.47], [10.5, 7.77, 1.51], [6.0, 2.69, 5.06], [4.35, 9.74, 5.96], [2.56, 8.54, 6.77], [3.53, 10.4, 8.18], [9.96, 3.23, 7.26], [2.29, 7.05, 8.79], [7.85, 3.94, 5.93], [4.51, 7.16, 5.88], [1.9, 0.8, 8.32], [5.19, 10.4, 10.15], [8.1, 1.46, 4.73], [9.4, 2.24, 9.31], [1.08, 4.02, 4.5], [2.97, 1.32, 1.89], [0.22, 9.61, 11.23], [4.08, 6.16, 10.58], [9.97, 4.75, 4.7], [6.59, 2.72, 1.09], [8.92, 7.93, 6.67], [2.95, 4.16, 6.0]]}}, "density": {"method": "The volume that VASP's r²SCAN gave after the learned potential's quench.", "known_error": "Against 31 measured amorphous metals it was 3% high on average, and its root-mean-square error in a change was 9%.", "g_per_cm3": 9.6}, "resistivity": {"method": "Calculated by the Kubo–Greenwood formula, in r²SCAN without spin, by our plane-wave PAW DFT code, at 500 eV on a shifted 3×3×3 mesh. The formula's delta function is broadened to a half-width of 0.1 eV at 1/e of its height. The conductivity is averaged over the axes. The structure is VASP's relaxed one, with no thermal motion, so the temperature enters only by the Fermi function. Spin–orbit coupling, localisation beyond the cell, and a real sample's impurities, voids and surfaces are left out.", "known_error": "It narrowly missed our bar on 93 measured amorphous metals with under 40% of Mn, Fe and Co. It was about 10% low on average, and the root-mean-square error of the logarithm was 26% (32% among films), against 53% for one constant. By a split made afterwards, the 71 that are based on transition metals give 21% against 28%, with 83% of clearly different pairs in the right order, where our bar is 85%. All ten that measure over 300 µΩ cm came out at 0.4 to 0.7 of that. Only one of the 93 held nitrogen, and none was a boride or phosphide of an early transition metal.", "cautions": ["Some of these results are doubtful; see the notes after them."], "at_300_k_microohm_cm": 111.0, "at_other_broadenings_microohm_cm": {"0.05 eV": 108.0, "0.2 eV": 108.0, "0.4 eV": 107.0}, "notes_on_the_results": {"cautions": ["In this cell, the program found no broadening at which the conductivity is level at 300 K.", "Among the checked alloys that were calculated at 100 to 200 µΩ cm, one constant did as well as this method (22%), so a small difference from another such alloy may not be real."]}}, "density_of_states": {"method": "Our sums over the same levels, in r²SCAN without spin, by our plane-wave PAW DFT code, each broadened by exp(−x²/s²) with s = 0.15 eV, and counting both spins.", "known_error": "It wasn't checked against measurements. A measured Sommerfeld coefficient is larger than the bare one, by the electrons' coupling to vibrations and spins.", "at_the_fermi_level_per_ev_and_atom": 0.9}, "run_times": ["r²SCAN ground state and Kubo–Greenwood sums in our DFT code (100 atoms): 359 s on 16 vCPUs (AMD EPYC)."]}